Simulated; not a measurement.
{"formula": "Rb3Mg2I2Br5", "space_group": "I4/mmm", "property": "band gap", "method": {"name": "HSE06, without phonons or spin–orbit coupling, but for the values that name the coupling", "program": "dft"}, "notes": ["The change that spin–orbit coupling makes to the gap is from HSE06 made self-consistent with it.", "Coordinates of k are in the reciprocal axes of the conventional cell."], "values": {"band_gap_eV": 4.09, "gap_type": "indirect", "valence_top_at": "zone-boundary point k = (0.5, 0.5, 0)", "conduction_bottom_at": "Γ", "least_direct_gap_eV": 4.16, "least_direct_gap_at": "Γ", "band_gap_with_spin_orbit_eV": 3.84, "gap_type_with_spin_orbit": "direct, or nearly so", "least_direct_gap_with_spin_orbit_eV": 3.84}, "structure": {"cell": {"a": 5.31, "c": 28.452}, "sites": [["Rb", "2a", 0, 0, 0], ["Rb", "4e", 0, 0, 0.1756], ["Mg", "4e", 0, 0, 0.4055], ["I", "4e", 0, 0, 0.304], ["Br", "2b", 0, 0, 0.5], ["Br", "8g", 0, 0.5, 0.0909]], "relaxed_in": "r²SCAN+rVV10", "starting_structure": "a calculated one from the Alexandria database"}, "ground_state": {"method": "r²SCAN+rVV10", "program": "dft", "energy_above_hull_meV_per_atom": 7, "band_gap_eV": 3.72, "band_gap_with_spin_orbit_eV": 3.52, "magnetic_order": "none"}, "notes_on_the_results": {"on_the_method": {"known_error": "In our tests on ten ionic halides to which it gave 4 to 6 eV, HSE06 was 1.1 to 2.6 eV narrower than the measured band gap."}}, "run_times": {"this_property": ["HSE06 single point with band energies, 2 runs (12 atoms, 25 k-points): 9 s (bands at 5 k-points) and 9 s (bands at 1 k-point) on 16 vCPUs (AMD EPYC).", "HSE06+SOC single point with band energies (12 atoms, 25 k-points, bands at 1 k-point): 35 s on 32 vCPUs (Intel Xeon).", "Together these used 23 vCPU-minutes."]}}